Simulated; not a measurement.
{"material": "BaGe on 4H-SiC(0001)", "family": "contacts to silicon carbide", "design": {"semiconductor": "4H-SiC", "face": "(0001)", "contact": "BaGe"}, "name": "BaGe on 4H-SiC(0001)", "semiconductor": "4H-SiC", "semiconductor_face": "(0001)", "contact": "BaGe", "contact_structure": "relaxed from COD 2311050", "contact_space_group": "Cmcm", "spin": "none, so any magnetic order is left out", "terminating_element": null, "segregated_element": null, "method": "Periodic cells of alternating semiconductor and contact, each with two interfaces and its own orientation of the contact, which takes the strain. The learned potential PET-MAD chose each cell's endings and arrangement. Our DFT code then relaxed all but the semiconductor's middle in r²SCAN (PAW, 480 eV). A barrier joins r²SCAN's Fermi level to the bulk's HSE06 band edges through the electrostatic potential in that middle, with spin–orbit coupling in the valence edge. It is the named face's, and the interface energy is the mean of that face's and the opposite one's. The interface energy is against the bulk semiconductor and the strained contact, whose strain energy is the learned potential's, at the chemical potentials given, which are in the middle of any range that is left free, and against the pure element for any added atoms. That with no reservoir has each cell at the potentials that favour it least, of those that the two crystals allow. A relaxation has settled once its forces are under 0.12 eV/Å and the next step promises under 0.03 eV, or once they are under 0.35 eV/Å and two steps have gained under 0.03 eV.", "check_against_measurements": {"summary": "This method failed its comparison with measurements on such contacts. Against 8 published barriers of cleanly laid or reacted contacts on bare 6H-SiC, it was 0.39 eV off (root mean square), and 0.18 eV too high on average. Seven more, on oxygen-covered 3C-SiC, were 0.71 eV too low. Over all 15, the difference between two contacts was 0.51 eV off, which is worse than the 0.41 eV of predicting none, and had the right sign in only 12 of 23 pairs that differ by 0.2 eV or more. Most compounds, and interface energies, are unchecked. The calculated gaps are 0.11 to 0.14 eV under the measured ones in Hara's thesis (Kyoto University). So these values are this method's, and aren't known to be a real contact's.", "properties": {}}, "notes": ["on this polar face the barrier is rough, as the potential's slope in the semiconductor's middle is followed in a straight line to the face", "every interface is clean and at 0 K; the search lets the outer 3 to 4 Å of each crystal mix, which for a reactive metal can take up most or all of the contact, as that may be only 11 Å thick", "the search is short and can miss the lowest arrangement, and the barriers have no image lowering or band bending", "the k-mesh is shifted to leave out the zone's centre, so states at a band's very edge aren't sampled; a negative barrier means that the Fermi level lies in the band, and its size is rough", "VASP supplied the band edges' small steps from the k-mesh to the true extrema, and the spin–orbit shift", "the search could add or remove outer atoms, so the element that meets the contact needn't be the one that usually ends this face"], "electron_barrier_eV": 0.87, "hole_barrier_eV": 2.26, "hse06_band_gap_eV": 3.14, "interface_energy_J_per_m2": 1.92, "interface_energy_with_no_reservoir_J_per_m2": 2.29, "values_are": "means over the cells", "cells_without_a_result": 0, "barrier_standard_error_eV": 0.17, "barrier_standard_error_is": "from these cells' scatter", "chemical_potentials_against_the_elements_eV": {"Si": -0.36, "C": -0.36, "Ba": -0.72, "Ge": -0.72}, "cells": [{"contact_face": "(021)", "contact_strains_percent": [4.9, 3.7], "area_angstrom2": 41.0, "formula": "C40Ba9Ge7Si44", "electron_barrier_eV": 1.3, "hole_barrier_eV": 1.83, "interface_energy_J_per_m2": 1.72, "rough_electron_barrier_at_the_opposite_face_eV": 2.45, "k_mesh": [6, 4, 1], "largest_force_eV_per_angstrom": 0.049, "relaxation_settled": true, "thickest_mixed_layer_angstrom": 0.0, "contact_atoms": 16, "contact_atoms_over_3.6_angstrom_from_the_semiconductors": 10, "structure_from_the_learned_potential": {"lattice_angstrom": [[0.0, 5.327, 0.0], [-7.689, -2.664, 0.0], [3.501, 1.01, 36.553]], "species": ["Ge", "Ba", "Ba", "Ba", "Si", "Si", "Si", "Si", "C", "C", "C", "C", "C", "Si", "Si", "Si", "Si", "Si", "C", "C", "C", "C", "C", "Si", "Si", "Si", "Si", "Si", "C", "C", "C", "C", "C", "Si", "Si", "Si", "Si", "Si", "C", "C", "C", "C", "C", "Si", "Si", "Si", "Si", "Si", "C", "C", "C", "C", "C", "Si", "Si", "Si", "Si", "Si", "C", "C", "C", "C", "C", "Si", "Si", "Si", "Si", "Si", "C", "C", "C", "C", "C", "Si", "Si", "Si", "Si", "Si", "C", "C", "C", "C", "C", "Si", "Si", "Si", "Si", "Si", "Ge", "Ba", "Ba", "Ge", "Ge", "Ba", "Ba", "Ge", "Ge", "Ba", "Ba", "Ge"], "cartesian_positions_angstrom": [[-6.412, 1.782, -14.186], [-4.231, -0.888, -12.98], [-0.873, 1.783, -12.752], [-6.148, 1.792, -10.615], [-4.083, -0.836, -9.781], [-2.933, 1.754, -9.741], [-0.498, 1.777, -9.722], [-1.665, 4.466, -9.73], [-4.57, -0.888, -7.922], [-0.045, 1.774, -7.884], [-6.155, 1.767, -7.846], [-3.083, 1.774, -7.841], [-1.532, 4.437, -7.832], [-6.148, -1.808, -7.326], [-4.651, 0.902, -7.272], [-7.654, 0.906, -7.259], [-3.067, 3.547, -7.22], [-1.554, 0.88, -7.206], [-1.538, 0.884, -5.327], [-6.148, -1.759, -5.384], [-7.695, 0.882, -5.347], [-3.077, 3.547, -5.335], [-4.608, 0.882, -5.354], [-7.681, -0.886, -4.73], [-4.619, -0.884, -4.731], [-6.151, 1.781, -4.75], [-1.534, 4.432, -4.719], [-3.082, 1.768, -4.72], [-7.69, -0.888, -2.836], [-4.614, -0.888, -2.836], [-6.152, 1.776, -2.836], [-1.538, 4.44, -2.836], [-3.076, 1.776, -2.836], [-6.152, 0.0, -2.205], [-3.076, 0.0, -2.205], [-4.614, 2.664, -2.205], [0.0, 0.0, -2.205], [-1.538, 2.664, -2.205], [-6.152, 0.0, -0.312], [-3.076, 0.0, -0.312], [-4.614, 2.664, -0.312], [0.0, 0.0, -0.312], [-1.538, 2.664, -0.312], [-7.69, -0.888, 0.312], [-4.614, -0.888, 0.312], [-6.152, 1.776, 0.312], [-1.538, 4.44, 0.312], [-3.076, 1.776, 0.312], [-7.69, -0.888, 2.199], [-4.614, -0.888, 2.199], [-6.152, 1.776, 2.199], [-1.538, 4.44, 2.199], [-3.076, 1.776, 2.199], [-1.538, 0.888, 2.83], [-6.152, -1.776, 2.83], [-7.69, 0.888, 2.83], [-3.076, 3.552, 2.83], [-4.614, 0.888, 2.83], [-1.538, 0.891, 4.734], [-6.157, -1.778, 4.731], [-7.684, 0.886, 4.731], [-3.075, 3.558, 4.723], [-4.612, 0.891, 4.734], [-7.691, -0.887, 5.357], [-4.621, -0.892, 5.338], [-6.149, 1.777, 5.357], [-1.53, 4.436, 5.338], [-3.075, 1.79, 5.343], [-4.623, -0.896, 7.229], [-1.527, 4.431, 7.23], [-3.075, 1.795, 7.243], [-6.148, 1.78, 7.265], [-7.692, -0.884, 7.266], [-3.075, 0.001, 7.777], [-6.149, 0.002, 7.878], [-7.69, 2.666, 7.88], [-4.618, 2.667, 7.892], [-1.533, 2.666, 7.892], [-3.078, 0.01, 9.617], [-6.133, 0.002, 9.78], [-0.019, 5.328, 9.784], [-4.621, 2.669, 9.868], [-1.534, 2.667, 9.869], [-1.588, 4.493, 10.345], [-4.568, -0.835, 10.346], [-3.08, 1.718, 10.366], [-7.631, -0.91, 10.495], [-6.207, 1.75, 10.498], [-3.092, 0.044, 12.332], [-1.102, 2.775, 13.376], [-5.205, 2.814, 13.427], [-3.103, 0.148, 14.882], [-0.448, 0.133, 15.581], [-6.158, 0.135, 16.781], [-2.462, 2.805, 17.011], [-0.443, 0.133, 18.208], [-5.57, 2.796, 18.949], [-3.536, 0.131, 20.25], [-7.564, 0.131, 20.364], [-5.504, 2.793, 21.59]]}, "structure_relaxed_in_r2scan": {"lattice_angstrom": [[0.0, 5.327, 0.0], [-7.689, -2.664, 0.0], [3.636, 0.964, 36.516]], "species": ["Ge", "Ba", "Ba", "Ba", "Si", "Si", "Si", "Si", "C", "C", "C", "C", "C", "Si", "Si", "Si", "Si", "Si", "C", "C", "C", "C", "C", "Si", "Si", "Si", "Si", "Si", "C", "C", "C", "C", "C", "Si", "Si", "Si", "Si", "Si", "C", "C", "C", "C", "C", "Si", "Si", "Si", "Si", "Si", "C", "C", "C", "C", "C", "Si", "Si", "Si", "Si", "Si", "C", "C", "C", "C", "C", "Si", "Si", "Si", "Si", "Si", "C", "C", "C", "C", "C", "Si", "Si", "Si", "Si", "Si", "C", "C", "C", "C", "C", "Si", "Si", "Si", "Si", "Si", "Ge", "Ba", "Ba", "Ge", "Ge", "Ba", "Ba", "Ge", "Ge", "Ba", "Ba", "Ge"], "cartesian_positions_angstrom": [[-6.604, 1.884, -14.182], [-4.412, -0.762, -12.952], [-1.046, 1.942, -12.661], [-6.109, 1.846, -10.585], [-4.064, -0.706, -9.757], [-2.907, 1.529, -9.737], [-0.449, 1.658, -9.701], [-1.626, 4.629, -9.736], [-4.563, -0.887, -7.916], [-0.034, 1.761, -7.875], [-6.146, 1.758, -7.856], [-3.072, 1.771, -7.847], [-1.523, 4.435, -7.835], [-6.138, -1.818, -7.321], [-4.644, 0.902, -7.258], [-7.648, 0.901, -7.264], [-3.057, 3.542, -7.229], [-1.542, 0.874, -7.184], [-1.538, 0.88, -5.315], [-6.144, -1.762, -5.382], [-7.693, 0.88, -5.35], [-3.074, 3.542, -5.341], [-4.604, 0.88, -5.347], [-7.678, -0.886, -4.73], [-4.615, -0.888, -4.732], [-6.149, 1.779, -4.749], [-1.533, 4.426, -4.721], [-3.08, 1.768, -4.719], [-7.69, -0.888, -2.836], [-4.614, -0.888, -2.836], [-6.152, 1.776, -2.836], [-1.538, 4.44, -2.836], [-3.076, 1.776, -2.836], [-6.152, 0.0, -2.205], [-3.076, 0.0, -2.205], [-4.614, 2.664, -2.205], [0.0, 0.0, -2.205], [-1.538, 2.664, -2.205], [-6.152, 0.0, -0.312], [-3.076, 0.0, -0.312], [-4.614, 2.664, -0.312], [0.0, 0.0, -0.312], [-1.538, 2.664, -0.312], [-7.69, -0.888, 0.312], [-4.614, -0.888, 0.312], [-6.152, 1.776, 0.312], [-1.538, 4.44, 0.312], [-3.076, 1.776, 0.312], [-7.69, -0.888, 2.199], [-4.614, -0.888, 2.199], [-6.152, 1.776, 2.199], [-1.538, 4.44, 2.199], [-3.076, 1.776, 2.199], [-1.538, 0.888, 2.83], [-6.152, -1.776, 2.83], [-7.69, 0.888, 2.83], [-3.076, 3.552, 2.83], [-4.614, 0.888, 2.83], [-1.536, 0.884, 4.736], [-6.157, -1.782, 4.729], [-7.681, 0.881, 4.73], [-3.074, 3.553, 4.721], [-4.611, 0.886, 4.735], [-7.69, -0.891, 5.361], [-4.62, -0.899, 5.337], [-6.148, 1.774, 5.359], [-1.527, 4.427, 5.34], [-3.072, 1.786, 5.345], [-4.623, -0.905, 7.222], [-1.522, 4.421, 7.228], [-3.07, 1.788, 7.246], [-6.148, 1.774, 7.262], [-7.687, -0.891, 7.268], [-3.072, -0.009, 7.766], [-6.144, -0.005, 7.887], [-7.689, 2.657, 7.893], [-4.618, 2.658, 7.896], [-1.524, 2.658, 7.908], [-3.07, -0.0, 9.6], [-6.122, -0.025, 9.775], [-0.013, 5.301, 9.785], [-4.62, 2.653, 9.87], [-1.518, 2.651, 9.899], [-1.586, 4.489, 10.327], [-4.556, -0.847, 10.311], [-3.077, 1.711, 10.349], [-7.588, -0.956, 10.576], [-6.214, 1.705, 10.55], [-3.115, 0.083, 12.31], [-1.218, 2.807, 13.272], [-5.366, 3.012, 13.324], [-3.109, 0.205, 14.883], [-0.536, 0.204, 15.574], [-6.164, 0.212, 16.706], [-2.513, 2.866, 17.004], [-0.458, 0.185, 18.171], [-5.633, 2.861, 18.914], [-3.552, 0.194, 20.234], [-7.596, 0.197, 20.389], [-5.512, 2.877, 21.53]]}}, {"contact_face": "(010)", "contact_strains_percent": [6.7, 4.9], "area_angstrom2": 49.2, "formula": "C54Ba8Ge8Si59", "electron_barrier_eV": 0.57, "hole_barrier_eV": 2.57, "interface_energy_J_per_m2": 1.89, "rough_electron_barrier_at_the_opposite_face_eV": 1.72, "k_mesh": [6, 4, 1], "largest_force_eV_per_angstrom": 0.078, "relaxation_settled": true, "thickest_mixed_layer_angstrom": 0.0, "contact_atoms": 16, "contact_atoms_over_3.6_angstrom_from_the_semiconductors": 8, "structure_from_the_learned_potential": {"lattice_angstrom": [[0.0, 5.327, 0.0], [-9.227, 0.0, 0.0], [-1.59, -0.312, 36.404]], "species": ["Ba", "Ba", "Ge", "Ge", "Si", "Si", "Si", "Si", "Si", "C", "C", "C", "C", "C", "C", "Si", "Si", "Si", "Si", "Si", "Si", "C", "C", "C", "C", "C", "C", "Si", "Si", "Si", "Si", "Si", "Si", "C", "C", "C", "C", "C", "C", "Si", "Si", "Si", "Si", "Si", "Si", "C", "C", "C", "C", "C", "C", "Si", "Si", "Si", "Si", "Si", "Si", "C", "C", "C", "C", "C", "C", "Si", "Si", "Si", "Si", "Si", "Si", "C", "C", "C", "C", "C", "C", "Si", "Si", "Si", "Si", "Si", "Si", "C", "C", "C", "C", "C", "C", "Si", "Si", "Si", "Si", "Si", "Si", "C", "C", "C", "C", "C", "C", "Si", "Si", "Si", "Si", "Si", "Si", "C", "C", "C", "C", "C", "C", "Si", "Si", "Si", "Si", "Si", "Si", "Ge", "Ge", "Ba", "Ba", "Ba", "Ba", "Ge", "Ge", "Ge", "Ge", "Ba", "Ba"], "cartesian_positions_angstrom": [[-7.678, 0.844, -14.949], [-3.079, 5.139, -13.73], [-5.916, 3.661, -13.603], [-0.236, 3.656, -13.608], [-7.69, 2.35, -12.252], [-5.977, 0.405, -12.212], [-0.18, 0.405, -12.217], [-4.402, 2.32, -12.18], [-1.755, 2.315, -12.18], [-7.692, 2.66, -10.403], [-3.078, 5.324, -10.412], [-6.142, 0.021, -10.393], [-0.014, 0.02, -10.396], [-4.602, 2.648, -10.353], [-1.556, 2.647, -10.354], [-7.692, 4.456, -9.818], [-4.561, 4.454, -9.809], [-1.594, 4.454, -9.811], [-6.143, 1.788, -9.728], [-0.014, 1.787, -9.73], [-3.078, 1.702, -9.728], [-7.691, 4.44, -7.915], [-4.619, 4.435, -7.89], [-1.535, 4.435, -7.891], [-9.226, 1.777, -7.863], [-6.156, 1.777, -7.863], [-3.077, 1.768, -7.848], [-6.15, 3.559, -7.251], [-3.076, 3.552, -7.25], [-9.23, 3.559, -7.252], [-7.691, 0.882, -7.242], [-4.613, 0.877, -7.237], [-1.54, 0.876, -7.237], [-9.225, 3.553, -5.354], [-1.536, 0.886, -5.345], [-6.154, 3.553, -5.354], [-7.69, 0.883, -5.35], [-3.076, 3.553, -5.35], [-4.616, 0.886, -5.345], [-7.69, 4.437, -4.724], [-9.227, 1.776, -4.727], [-4.614, 4.438, -4.725], [-6.152, 1.776, -4.727], [-1.538, 4.438, -4.725], [-3.076, 1.776, -4.727], [-7.69, 4.44, -2.836], [-9.227, 1.776, -2.836], [-4.614, 4.44, -2.836], [-6.152, 1.776, -2.836], [-1.538, 4.44, -2.836], [-3.076, 1.776, -2.836], [-6.152, 5.327, -2.205], [-7.69, 2.664, -2.205], [-3.076, 5.327, -2.205], [-4.614, 2.664, -2.205], [0.0, 0.0, -2.205], [-1.538, 2.664, -2.205], [-6.152, 5.327, -0.312], [-7.69, 2.664, -0.312], [-3.076, 5.327, -0.312], [-4.614, 2.664, -0.312], [0.0, 0.0, -0.312], [-1.538, 2.664, -0.312], [-7.69, 4.44, 0.312], [-9.227, 1.776, 0.312], [-4.614, 4.44, 0.312], [-6.152, 1.776, 0.312], [-1.538, 4.44, 0.312], [-3.076, 1.776, 0.312], [-7.69, 4.44, 2.199], [-9.227, 1.776, 2.199], [-4.614, 4.44, 2.199], [-6.152, 1.776, 2.199], [-1.538, 4.44, 2.199], [-3.076, 1.776, 2.199], [-9.227, 3.552, 2.83], [-1.538, 0.888, 2.83], [-6.152, 3.552, 2.83], [-7.69, 0.888, 2.83], [-3.076, 3.552, 2.83], [-4.614, 0.888, 2.83], [-9.227, 3.558, 4.738], [-1.533, 0.888, 4.725], [-6.15, 3.554, 4.74], [-7.692, 0.887, 4.726], [-3.076, 3.554, 4.74], [-4.613, 0.89, 4.723], [-7.687, 4.445, 5.355], [-9.227, 1.78, 5.342], [-4.614, 4.453, 5.352], [-6.157, 1.767, 5.336], [-1.54, 4.445, 5.355], [-3.07, 1.767, 5.336], [-3.068, 1.757, 7.229], [-6.158, 1.759, 7.23], [-9.226, 1.786, 7.237], [-7.686, 4.448, 7.268], [-4.614, 4.461, 7.267], [-1.54, 4.447, 7.269], [-4.612, 2.659, 7.778], [-1.545, 2.659, 7.848], [-7.681, 2.661, 7.849], [-9.227, 0.021, 7.871], [-3.069, 5.328, 7.91], [-6.158, 5.33, 7.91], [-4.609, 2.654, 9.613], [-1.561, 2.649, 9.743], [-7.665, 2.652, 9.746], [-9.228, 0.036, 9.775], [-6.162, 5.316, 9.95], [-3.069, 5.311, 9.955], [-6.087, 1.842, 10.381], [-3.135, 1.837, 10.387], [-9.228, 1.836, 10.416], [-1.443, 4.38, 10.434], [-7.781, 4.383, 10.434], [-4.62, 4.339, 10.432], [-0.005, 3.455, 12.435], [-4.69, 2.838, 12.488], [-2.555, 0.259, 13.312], [-6.912, 0.396, 13.342], [-0.111, 3.042, 15.971], [-4.723, 2.991, 16.069], [-2.458, 0.349, 16.732], [-7.007, 0.356, 16.747], [-0.124, 0.355, 18.212], [-4.731, 0.354, 18.415], [-2.442, 3.043, 19.101], [-6.979, 3.057, 19.094]]}, "structure_relaxed_in_r2scan": {"lattice_angstrom": [[0.0, 5.327, 0.0], [-9.227, 0.0, 0.0], [-1.608, -0.246, 36.341]], "species": ["Ba", "Ba", "Ge", "Ge", "Si", "Si", "Si", "Si", "Si", "C", "C", "C", "C", "C", "C", "Si", "Si", "Si", "Si", "Si", "Si", "C", "C", "C", "C", "C", "C", "Si", "Si", "Si", "Si", "Si", "Si", "C", "C", "C", "C", "C", "C", "Si", "Si", "Si", "Si", "Si", "Si", "C", "C", "C", "C", "C", "C", "Si", "Si", "Si", "Si", "Si", "Si", "C", "C", "C", "C", "C", "C", "Si", "Si", "Si", "Si", "Si", "Si", "C", "C", "C", "C", "C", "C", "Si", "Si", "Si", "Si", "Si", "Si", "C", "C", "C", "C", "C", "C", "Si", "Si", "Si", "Si", "Si", "Si", "C", "C", "C", "C", "C", "C", "Si", "Si", "Si", "Si", "Si", "Si", "C", "C", "C", "C", "C", "C", "Si", "Si", "Si", "Si", "Si", "Si", "Ge", "Ge", "Ba", "Ba", "Ba", "Ba", "Ge", "Ge", "Ge", "Ge", "Ba", "Ba"], "cartesian_positions_angstrom": [[-7.673, 0.834, -14.888], [-3.079, 5.306, -13.908], [-5.871, 3.66, -13.59], [-0.281, 3.661, -13.594], [-7.691, 2.334, -12.271], [-5.945, 0.413, -12.216], [-0.209, 0.414, -12.221], [-4.373, 2.33, -12.184], [-1.78, 2.331, -12.187], [-7.69, 2.655, -10.408], [-3.076, 5.332, -10.395], [-6.131, 0.019, -10.389], [-0.022, 0.019, -10.392], [-4.596, 2.655, -10.35], [-1.558, 2.655, -10.351], [-7.691, 4.454, -9.83], [-4.562, 4.456, -9.804], [-1.59, 4.456, -9.805], [-6.14, 1.784, -9.731], [-0.014, 1.784, -9.732], [-3.076, 1.714, -9.723], [-7.691, 4.44, -7.914], [-4.618, 4.435, -7.883], [-1.535, 4.435, -7.884], [-9.226, 1.777, -7.861], [-6.154, 1.778, -7.86], [-3.077, 1.771, -7.842], [-6.151, 3.559, -7.254], [-3.076, 3.554, -7.247], [-9.229, 3.559, -7.254], [-7.69, 0.882, -7.248], [-4.613, 0.877, -7.238], [-1.54, 0.877, -7.238], [-9.225, 3.552, -5.352], [-1.536, 0.886, -5.343], [-6.155, 3.552, -5.352], [-7.69, 0.882, -5.351], [-3.076, 3.553, -5.346], [-4.616, 0.886, -5.343], [-7.69, 4.437, -4.727], [-9.227, 1.775, -4.73], [-4.615, 4.438, -4.728], [-6.153, 1.775, -4.73], [-1.538, 4.438, -4.728], [-3.076, 1.777, -4.729], [-7.69, 4.44, -2.836], [-9.227, 1.776, -2.836], [-4.614, 4.44, -2.836], [-6.152, 1.776, -2.836], [-1.538, 4.44, -2.836], [-3.076, 1.776, -2.836], [-6.152, 5.327, -2.205], [-7.69, 2.664, -2.205], [-3.076, 5.327, -2.205], [-4.614, 2.664, -2.205], [0.0, 0.0, -2.205], [-1.538, 2.664, -2.205], [-6.152, 5.327, -0.312], [-7.69, 2.664, -0.312], [-3.076, 5.327, -0.312], [-4.614, 2.664, -0.312], [0.0, 0.0, -0.312], [-1.538, 2.664, -0.312], [-7.69, 4.44, 0.312], [-9.227, 1.776, 0.312], [-4.614, 4.44, 0.312], [-6.152, 1.776, 0.312], [-1.538, 4.44, 0.312], [-3.076, 1.776, 0.312], [-7.69, 4.44, 2.199], [-9.227, 1.776, 2.199], [-4.614, 4.44, 2.199], [-6.152, 1.776, 2.199], [-1.538, 4.44, 2.199], [-3.076, 1.776, 2.199], [-9.227, 3.552, 2.83], [-1.538, 0.888, 2.83], [-6.152, 3.552, 2.83], [-7.69, 0.888, 2.83], [-3.076, 3.552, 2.83], [-4.614, 0.888, 2.83], [-9.228, 3.556, 4.736], [-1.535, 0.885, 4.723], [-6.151, 3.55, 4.74], [-7.693, 0.884, 4.724], [-3.079, 3.55, 4.739], [-4.614, 0.888, 4.72], [-7.688, 4.442, 5.357], [-9.228, 1.777, 5.342], [-4.615, 4.452, 5.355], [-6.156, 1.763, 5.339], [-1.542, 4.443, 5.355], [-3.072, 1.763, 5.337], [-3.07, 1.754, 7.222], [-6.158, 1.755, 7.227], [-9.228, 1.78, 7.229], [-7.688, 4.443, 7.266], [-4.617, 4.456, 7.265], [-1.544, 4.444, 7.262], [-4.612, 2.655, 7.787], [-1.548, 2.653, 7.851], [-7.682, 2.653, 7.854], [-9.232, 0.017, 7.874], [-3.073, 5.324, 7.923], [-6.161, 5.325, 7.921], [-4.609, 2.652, 9.61], [-1.558, 2.635, 9.733], [-7.669, 2.637, 9.74], [-9.236, 0.027, 9.768], [-6.171, 5.311, 9.943], [-3.071, 5.304, 9.936], [-6.085, 1.841, 10.398], [-3.135, 1.832, 10.407], [-9.23, 1.822, 10.424], [-1.456, 4.362, 10.43], [-7.79, 4.37, 10.436], [-4.623, 4.331, 10.456], [0.025, 3.486, 12.472], [-4.735, 2.772, 12.488], [-2.487, 0.319, 13.237], [-6.928, 0.422, 13.328], [-0.087, 3.067, 15.959], [-4.707, 3.023, 16.028], [-2.422, 0.366, 16.74], [-6.992, 0.373, 16.773], [-0.1, 0.388, 18.208], [-4.739, 0.401, 18.438], [-2.455, 3.059, 19.106], [-6.963, 3.064, 19.119]]}}, {"contact_face": "(010)", "contact_strains_percent": [4.9, -5.2], "area_angstrom2": 65.5, "formula": "C64Ba17Ge14Si68", "electron_barrier_eV": 0.61, "hole_barrier_eV": 2.53, "interface_energy_J_per_m2": 2.05, "rough_electron_barrier_at_the_opposite_face_eV": 3.26, "k_mesh": [6, 2, 1], "largest_force_eV_per_angstrom": 0.196, "relaxation_settled": true, "thickest_mixed_layer_angstrom": 0.0, "contact_atoms": 31, "contact_atoms_over_3.6_angstrom_from_the_semiconductors": 23, "structure_from_the_learned_potential": {"lattice_angstrom": [[0.0, 5.327, 0.0], [-12.303, 0.0, 0.0], [-0.362, -1.814, 38.261]], "species": ["Ba", "Ba", "Ba", "Ba", "Ba", "Si", "Si", "Si", "C", "C", "C", "C", "C", "C", "C", "C", "Si", "Si", "Si", "Si", "Si", "Si", "Si", "Si", "C", "C", "C", "C", "C", "C", "C", "C", "Si", "Si", "Si", "Si", "Si", "Si", "Si", "Si", "C", "C", "C", "C", "C", "C", "C", "C", "Si", "Si", "Si", "Si", "Si", "Si", "Si", "Si", "C", "C", "C", "C", "C", "C", "C", "C", "Si", "Si", "Si", "Si", "Si", "Si", "Si", "Si", "C", "C", "C", "C", "C", "C", "C", "C", "Si", "Si", "Si", "Si", "Si", "Si", "Si", "Si", "C", "C", "C", "C", "C", "C", "C", "C", "Si", "Si", "Si", "Si", "Si", "Si", "Si", "Si", "C", "C", "C", "C", "C", "C", "C", "C", "Si", "Si", "Si", "Si", "Si", "Si", "Si", "Si", "C", "C", "C", "C", "C", "C", "C", "C", "Si", "Si", "Si", "Si", "Si", "Si", "Si", "Si", "Si", "Ge", "Ge", "Ba", "Ba", "Ba", "Ba", "Ba", "Ba", "Ge", "Ge", "Ge", "Ge", "Ge", "Ge", "Ba", "Ba", "Ba", "Ba", "Ba", "Ba", "Ge", "Ge", "Ge", "Ge", "Ge", "Ge"], "cartesian_positions_angstrom": [[-0.985, 2.217, -12.924], [-8.948, 2.204, -12.994], [-4.867, 2.155, -12.61], [-0.514, 5.132, -10.017], [-8.573, 5.035, -10.051], [-5.926, 2.026, -9.706], [-4.621, 4.216, -9.722], [-3.353, 2.022, -9.766], [-10.766, 4.429, -7.947], [-9.205, 1.747, -7.895], [-0.023, 1.746, -7.896], [-6.143, 1.795, -7.85], [-3.09, 1.795, -7.889], [-4.615, 4.446, -7.845], [-1.537, 4.442, -7.78], [-7.689, 4.443, -7.765], [-10.763, 0.873, -7.38], [-9.258, 3.511, -7.327], [-12.276, 3.51, -7.329], [-1.511, 0.888, -7.25], [-7.724, 0.89, -7.239], [-6.19, 3.583, -7.236], [-3.034, 3.579, -7.254], [-4.611, 0.896, -7.247], [-12.297, 3.546, -5.349], [-1.55, 0.9, -5.327], [-9.236, 3.546, -5.346], [-10.766, 0.882, -5.362], [-6.14, 3.547, -5.324], [-7.679, 0.899, -5.319], [-3.086, 3.544, -5.335], [-4.612, 0.885, -5.345], [-10.767, 4.443, -4.765], [-12.29, 1.777, -4.758], [-7.703, 4.435, -4.754], [-9.244, 1.776, -4.755], [-4.611, 4.433, -4.728], [-6.153, 1.776, -4.725], [-1.526, 4.436, -4.758], [-3.074, 1.777, -4.726], [-10.765, 4.44, -2.836], [-12.303, 1.776, -2.836], [-7.69, 4.44, -2.836], [-9.227, 1.776, -2.836], [-4.614, 4.44, -2.836], [-6.152, 1.776, -2.836], [-1.538, 4.44, -2.836], [-3.076, 1.776, -2.836], [-9.227, 5.327, -2.205], [-10.765, 2.664, -2.205], [-6.152, 5.327, -2.205], [-7.69, 2.664, -2.205], [-3.076, 5.327, -2.205], [-4.614, 2.664, -2.205], [0.0, 0.0, -2.205], [-1.538, 2.664, -2.205], [-9.227, 5.327, -0.312], [-10.765, 2.664, -0.312], [-6.152, 5.327, -0.312], [-7.69, 2.664, -0.312], [-3.076, 5.327, -0.312], [-4.614, 2.664, -0.312], [0.0, 0.0, -0.312], [-1.538, 2.664, -0.312], [-10.765, 4.44, 0.312], [-12.303, 1.776, 0.312], [-7.69, 4.44, 0.312], [-9.227, 1.776, 0.312], [-4.614, 4.44, 0.312], [-6.152, 1.776, 0.312], [-1.538, 4.44, 0.312], [-3.076, 1.776, 0.312], [-10.765, 4.44, 2.199], [-12.303, 1.776, 2.199], [-7.69, 4.44, 2.199], [-9.227, 1.776, 2.199], [-4.614, 4.44, 2.199], [-6.152, 1.776, 2.199], [-1.538, 4.44, 2.199], [-3.076, 1.776, 2.199], [-12.303, 3.552, 2.83], [-1.538, 0.888, 2.83], [-9.227, 3.552, 2.83], [-10.765, 0.888, 2.83], [-6.152, 3.552, 2.83], [-7.69, 0.888, 2.83], [-3.076, 3.552, 2.83], [-4.614, 0.888, 2.83], [-12.3, 3.551, 4.745], [-1.534, 0.889, 4.73], [-9.23, 3.554, 4.746], [-10.769, 0.883, 4.728], [-6.154, 3.556, 4.736], [-7.69, 0.891, 4.719], [-3.073, 3.56, 4.734], [-4.607, 0.889, 4.72], [-10.768, 4.446, 5.371], [-12.302, 1.769, 5.356], [-7.692, 4.456, 5.348], [-9.234, 1.763, 5.334], [-4.615, 4.447, 5.346], [-6.144, 1.767, 5.325], [-1.532, 4.447, 5.358], [-3.071, 1.781, 5.336], [-6.143, 1.758, 7.21], [-3.07, 1.788, 7.225], [-9.233, 1.752, 7.223], [-12.295, 1.768, 7.26], [-4.617, 4.45, 7.251], [-1.533, 4.452, 7.266], [-7.693, 4.463, 7.259], [-10.771, 4.449, 7.3], [-7.688, 2.656, 7.755], [-4.618, 2.662, 7.825], [-1.528, 2.666, 7.855], [-10.751, 2.655, 7.854], [-3.076, 0.022, 7.859], [-6.145, 5.33, 7.897], [-9.234, 5.326, 7.923], [-0.013, 0.009, 7.939], [-7.687, 2.648, 9.574], [-4.639, 2.652, 9.707], [-10.713, 2.643, 9.733], [-1.52, 2.661, 9.743], [-3.089, 0.036, 9.756], [-6.145, 5.316, 9.922], [-0.04, 0.011, 9.943], [-9.235, 5.301, 9.982], [-6.206, 1.846, 10.353], [-3.088, 1.837, 10.377], [-9.138, 1.836, 10.398], [-7.669, 4.321, 10.41], [-4.54, 4.379, 10.408], [-1.643, 4.389, 10.44], [-12.257, 1.864, 10.456], [-10.839, 4.344, 10.513], [-7.508, 2.767, 12.354], [-3.194, 3.475, 12.418], [-11.597, 3.081, 12.649], [-9.455, 0.215, 13.315], [-5.438, 0.388, 13.286], [-1.175, 0.577, 13.383], [-3.232, 3.12, 15.965], [-7.372, 3.015, 16.035], [-11.45, 3.061, 16.053], [-5.303, 0.402, 16.818], [-9.413, 0.381, 16.869], [-1.205, 0.417, 16.866], [-3.265, 0.4, 18.439], [-7.35, 0.393, 18.449], [-11.46, 0.399, 18.479], [-5.301, 3.061, 19.296], [-9.405, 3.057, 19.327], [-1.213, 3.065, 19.304], [-3.278, 0.396, 22.041], [-7.317, 0.396, 22.061], [-11.462, 0.397, 22.046], [-5.305, 3.066, 22.853], [-9.408, 3.066, 22.887], [-1.187, 3.065, 22.846], [-3.239, 3.044, 24.393], [-7.347, 3.044, 24.445], [-11.47, 3.051, 24.513]]}, "structure_relaxed_in_r2scan": {"lattice_angstrom": [[0.0, 5.327, 0.0], [-12.303, 0.0, 0.0], [-0.114, -1.933, 38.178]], "species": ["Ba", "Ba", "Ba", "Ba", "Ba", "Si", "Si", "Si", "C", "C", "C", "C", "C", "C", "C", "C", "Si", "Si", "Si", "Si", "Si", "Si", "Si", "Si", "C", "C", "C", "C", "C", "C", "C", "C", "Si", "Si", "Si", "Si", "Si", "Si", "Si", "Si", "C", "C", "C", "C", "C", "C", "C", "C", "Si", "Si", "Si", "Si", "Si", "Si", "Si", "Si", "C", "C", "C", "C", "C", "C", "C", "C", "Si", "Si", "Si", "Si", "Si", "Si", "Si", "Si", "C", "C", "C", "C", "C", "C", "C", "C", "Si", "Si", "Si", "Si", "Si", "Si", "Si", "Si", "C", "C", "C", "C", "C", "C", "C", "C", "Si", "Si", "Si", "Si", "Si", "Si", "Si", "Si", "C", "C", "C", "C", "C", "C", "C", "C", "Si", "Si", "Si", "Si", "Si", "Si", "Si", "Si", "C", "C", "C", "C", "C", "C", "C", "C", "Si", "Si", "Si", "Si", "Si", "Si", "Si", "Si", "Si", "Ge", "Ge", "Ba", "Ba", "Ba", "Ba", "Ba", "Ba", "Ge", "Ge", "Ge", "Ge", "Ge", "Ge", "Ba", "Ba", "Ba", "Ba", "Ba", "Ba", "Ge", "Ge", "Ge", "Ge", "Ge", "Ge"], "cartesian_positions_angstrom": [[-1.274, 2.304, -12.81], [-9.271, 2.29, -12.856], [-5.107, 2.327, -12.576], [-0.326, 5.17, -9.952], [-8.656, 5.028, -10.003], [-5.949, 1.852, -9.65], [-4.672, 4.555, -9.69], [-3.379, 1.777, -9.748], [-10.757, 4.439, -7.914], [-9.198, 1.769, -7.907], [-0.017, 1.768, -7.885], [-6.132, 1.79, -7.817], [-3.102, 1.782, -7.882], [-4.619, 4.463, -7.846], [-1.543, 4.447, -7.785], [-7.675, 4.451, -7.757], [-10.751, 0.902, -7.357], [-9.247, 3.52, -7.294], [-12.279, 3.523, -7.296], [-1.524, 0.902, -7.253], [-7.715, 0.906, -7.229], [-6.173, 3.582, -7.22], [-3.052, 3.574, -7.26], [-4.608, 0.901, -7.186], [-12.296, 3.553, -5.352], [-1.548, 0.897, -5.337], [-9.233, 3.55, -5.351], [-10.765, 0.891, -5.37], [-6.14, 3.548, -5.327], [-7.681, 0.899, -5.324], [-3.085, 3.544, -5.347], [-4.61, 0.891, -5.314], [-10.764, 4.445, -4.756], [-12.296, 1.781, -4.753], [-7.696, 4.438, -4.743], [-9.234, 1.781, -4.746], [-4.61, 4.434, -4.724], [-6.154, 1.781, -4.717], [-1.533, 4.436, -4.751], [-3.071, 1.783, -4.721], [-10.765, 4.44, -2.836], [-12.303, 1.776, -2.836], [-7.69, 4.44, -2.836], [-9.227, 1.776, -2.836], [-4.614, 4.44, -2.836], [-6.152, 1.776, -2.836], [-1.538, 4.44, -2.836], [-3.076, 1.776, -2.836], [-9.227, 5.327, -2.205], [-10.765, 2.664, -2.205], [-6.152, 5.327, -2.205], [-7.69, 2.664, -2.205], [-3.076, 5.327, -2.205], [-4.614, 2.664, -2.205], [0.0, 0.0, -2.205], [-1.538, 2.664, -2.205], [-9.227, 5.327, -0.312], [-10.765, 2.664, -0.312], [-6.152, 5.327, -0.312], [-7.69, 2.664, -0.312], [-3.076, 5.327, -0.312], [-4.614, 2.664, -0.312], [0.0, 0.0, -0.312], [-1.538, 2.664, -0.312], [-10.765, 4.44, 0.312], [-12.303, 1.776, 0.312], [-7.69, 4.44, 0.312], [-9.227, 1.776, 0.312], [-4.614, 4.44, 0.312], [-6.152, 1.776, 0.312], [-1.538, 4.44, 0.312], [-3.076, 1.776, 0.312], [-10.765, 4.44, 2.199], [-12.303, 1.776, 2.199], [-7.69, 4.44, 2.199], [-9.227, 1.776, 2.199], [-4.614, 4.44, 2.199], [-6.152, 1.776, 2.199], [-1.538, 4.44, 2.199], [-3.076, 1.776, 2.199], [-12.303, 3.552, 2.83], [-1.538, 0.888, 2.83], [-9.227, 3.552, 2.83], [-10.765, 0.888, 2.83], [-6.152, 3.552, 2.83], [-7.69, 0.888, 2.83], [-3.076, 3.552, 2.83], [-4.614, 0.888, 2.83], [-12.299, 3.552, 4.75], [-1.536, 0.888, 4.734], [-9.228, 3.552, 4.752], [-10.77, 0.883, 4.731], [-6.154, 3.552, 4.743], [-7.69, 0.89, 4.723], [-3.075, 3.559, 4.741], [-4.607, 0.886, 4.726], [-10.766, 4.446, 5.37], [-12.302, 1.769, 5.353], [-7.691, 4.455, 5.352], [-9.233, 1.761, 5.337], [-4.616, 4.445, 5.352], [-6.146, 1.764, 5.331], [-1.534, 4.445, 5.359], [-3.072, 1.78, 5.34], [-6.148, 1.755, 7.218], [-3.071, 1.786, 7.231], [-9.23, 1.748, 7.228], [-12.297, 1.768, 7.255], [-4.612, 4.448, 7.264], [-1.534, 4.45, 7.271], [-7.691, 4.462, 7.266], [-10.775, 4.449, 7.3], [-7.69, 2.658, 7.771], [-4.623, 2.656, 7.832], [-1.528, 2.663, 7.86], [-10.749, 2.653, 7.852], [-3.072, 0.025, 7.875], [-6.143, 5.327, 7.904], [-9.235, 5.322, 7.931], [-0.015, 0.012, 7.938], [-7.687, 2.65, 9.589], [-4.641, 2.646, 9.711], [-10.717, 2.636, 9.72], [-1.519, 2.659, 9.74], [-3.084, 0.038, 9.781], [-6.141, 5.316, 9.922], [-0.029, 0.009, 9.93], [-9.233, 5.304, 9.974], [-6.212, 1.842, 10.375], [-3.084, 1.842, 10.383], [-9.146, 1.841, 10.422], [-7.669, 4.326, 10.436], [-4.54, 4.374, 10.412], [-1.622, 4.386, 10.46], [-12.258, 1.856, 10.441], [-10.829, 4.339, 10.496], [-7.533, 2.679, 12.343], [-3.244, 3.44, 12.438], [-11.574, 3.064, 12.618], [-9.436, 0.204, 13.29], [-5.487, 0.336, 13.305], [-1.203, 0.526, 13.371], [-3.32, 3.075, 16.014], [-7.399, 2.979, 16.047], [-11.495, 3.03, 16.042], [-5.357, 0.363, 16.859], [-9.449, 0.349, 16.865], [-1.255, 0.387, 16.87], [-3.305, 0.363, 18.42], [-7.406, 0.357, 18.429], [-11.502, 0.361, 18.429], [-5.353, 3.026, 19.303], [-9.455, 3.027, 19.321], [-1.254, 3.03, 19.297], [-3.309, 0.365, 21.986], [-7.385, 0.36, 22.038], [-11.497, 0.362, 22.017], [-5.365, 3.021, 22.809], [-9.455, 3.025, 22.883], [-1.21, 3.025, 22.8], [-3.276, 3.039, 24.309], [-7.39, 3.028, 24.427], [-11.517, 3.036, 24.469]]}}, {"contact_face": "(001)", "contact_strains_percent": [4.9, 2.1], "area_angstrom2": 65.5, "formula": "C64Ba17Ge16Si67", "electron_barrier_eV": 1.02, "hole_barrier_eV": 2.12, "interface_energy_J_per_m2": 2.01, "rough_electron_barrier_at_the_opposite_face_eV": 2.03, "k_mesh": [6, 2, 1], "largest_force_eV_per_angstrom": 0.11, "relaxation_settled": true, "thickest_mixed_layer_angstrom": 0.0, "contact_atoms": 33, "contact_atoms_over_3.6_angstrom_from_the_semiconductors": 23, "structure_from_the_learned_potential": {"lattice_angstrom": [[0.0, 5.327, 0.0], [-12.303, 0.0, 0.0], [1.906, -2.391, 38.221]], "species": ["Ba", "Ba", "Ge", "Ge", "Ge", "Ge", "Ba", "Ba", "Ba", "Si", "Si", "Si", "C", "C", "C", "C", "C", "C", "C", "C", "Si", "Si", "Si", "Si", "Si", "Si", "Si", "Si", "C", "C", "C", "C", "C", "C", "C", "C", "Si", "Si", "Si", "Si", "Si", "Si", "Si", "Si", "C", "C", "C", "C", "C", "C", "C", "C", "Si", "Si", "Si", "Si", "Si", "Si", "Si", "Si", "C", "C", "C", "C", "C", "C", "C", "C", "Si", "Si", "Si", "Si", "Si", "Si", "Si", "Si", "C", "C", "C", "C", "C", "C", "C", "C", "Si", "Si", "Si", "Si", "Si", "Si", "Si", "Si", "C", "C", "C", "C", "C", "C", "C", "C", "Si", "Si", "Si", "Si", "Si", "Si", "Si", "Si", "C", "C", "C", "C", "C", "C", "C", "C", "Si", "Si", "Si", "Si", "Si", "Si", "Si", "Si", "C", "C", "C", "C", "C", "C", "C", "C", "Si", "Si", "Si", "Si", "Si", "Si", "Si", "Si", "Ge", "Ge", "Ba", "Ba", "Ba", "Ba", "Ge", "Ge", "Ge", "Ge", "Ba", "Ba", "Ge", "Ge", "Ba", "Ba", "Ge", "Ge", "Ba", "Ba", "Ge", "Ge", "Ba", "Ba"], "cartesian_positions_angstrom": [[-0.655, 2.772, -13.397], [-7.119, 0.322, -12.995], [-10.605, 0.146, -13.198], [-4.376, 2.842, -12.979], [-6.55, 3.087, -11.348], [-0.197, 5.301, -11.374], [-9.94, 2.503, -10.479], [-4.0, 5.248, -10.467], [-1.756, 2.599, -10.128], [-7.564, 4.816, -9.793], [-6.56, 1.534, -9.652], [-12.227, 5.294, -8.951], [-1.42, 4.456, -7.932], [-7.687, 4.484, -7.916], [-0.002, 1.64, -7.89], [-3.069, 1.764, -7.879], [-10.852, 4.464, -7.885], [-4.583, 4.461, -7.869], [-6.179, 1.804, -7.862], [-9.259, 1.803, -7.815], [-9.238, 3.56, -7.318], [-3.105, 3.543, -7.31], [-6.107, 3.603, -7.307], [-4.596, 0.885, -7.277], [-7.746, 0.939, -7.235], [-12.286, 3.433, -7.219], [-1.611, 0.879, -7.192], [-10.694, 0.912, -7.168], [-12.302, 3.506, -5.341], [-1.542, 0.872, -5.319], [-9.232, 3.578, -5.38], [-10.768, 0.878, -5.301], [-6.157, 3.561, -5.374], [-7.689, 0.894, -5.339], [-3.054, 3.557, -5.374], [-4.619, 0.904, -5.353], [-10.759, 4.427, -4.72], [-12.307, 1.748, -4.699], [-7.686, 4.448, -4.736], [-9.221, 1.79, -4.73], [-4.614, 4.45, -4.752], [-6.151, 1.788, -4.735], [-1.54, 4.421, -4.722], [-3.086, 1.781, -4.731], [-10.765, 4.44, -2.836], [-12.303, 1.776, -2.836], [-7.69, 4.44, -2.836], [-9.227, 1.776, -2.836], [-4.614, 4.44, -2.836], [-6.152, 1.776, -2.836], [-1.538, 4.44, -2.836], [-3.076, 1.776, -2.836], [-9.227, 5.327, -2.205], [-10.765, 2.664, -2.205], [-6.152, 5.327, -2.205], [-7.69, 2.664, -2.205], [-3.076, 5.327, -2.205], [-4.614, 2.664, -2.205], [0.0, 0.0, -2.205], [-1.538, 2.664, -2.205], [-9.227, 5.327, -0.312], [-10.765, 2.664, -0.312], [-6.152, 5.327, -0.312], [-7.69, 2.664, -0.312], [-3.076, 5.327, -0.312], [-4.614, 2.664, -0.312], [0.0, 0.0, -0.312], [-1.538, 2.664, -0.312], [-10.765, 4.44, 0.312], [-12.303, 1.776, 0.312], [-7.69, 4.44, 0.312], [-9.227, 1.776, 0.312], [-4.614, 4.44, 0.312], [-6.152, 1.776, 0.312], [-1.538, 4.44, 0.312], [-3.076, 1.776, 0.312], [-10.765, 4.44, 2.199], [-12.303, 1.776, 2.199], [-7.69, 4.44, 2.199], [-9.227, 1.776, 2.199], [-4.614, 4.44, 2.199], [-6.152, 1.776, 2.199], [-1.538, 4.44, 2.199], [-3.076, 1.776, 2.199], [-12.303, 3.552, 2.83], [-1.538, 0.888, 2.83], [-9.227, 3.552, 2.83], [-10.765, 0.888, 2.83], [-6.152, 3.552, 2.83], [-7.69, 0.888, 2.83], [-3.076, 3.552, 2.83], [-4.614, 0.888, 2.83], [-12.299, 3.549, 4.731], [-1.541, 0.888, 4.73], [-9.227, 3.556, 4.731], [-10.767, 0.891, 4.728], [-6.152, 3.55, 4.731], [-7.686, 0.89, 4.73], [-3.073, 3.556, 4.73], [-4.615, 0.888, 4.733], [-10.765, 4.447, 5.35], [-12.309, 1.77, 5.351], [-7.688, 4.442, 5.348], [-9.225, 1.778, 5.34], [-4.617, 4.436, 5.346], [-6.15, 1.776, 5.357], [-1.527, 4.438, 5.345], [-3.079, 1.783, 5.344], [-9.225, 1.78, 7.226], [-4.614, 4.435, 7.244], [-3.085, 1.788, 7.242], [-7.688, 4.446, 7.247], [-1.518, 4.434, 7.244], [-10.761, 4.452, 7.252], [-0.014, 1.764, 7.252], [-6.148, 1.777, 7.265], [-3.061, 5.328, 7.81], [-10.773, 2.661, 7.829], [-7.693, 2.669, 7.865], [-9.218, 0.015, 7.867], [-6.151, 5.325, 7.879], [-1.544, 2.662, 7.876], [-4.62, 2.667, 7.899], [-12.294, 5.326, 7.909], [-3.036, 5.33, 9.665], [-10.789, 2.652, 9.684], [-7.699, 2.668, 9.756], [-9.201, 0.027, 9.79], [-6.136, 5.321, 9.798], [-1.565, 2.662, 9.796], [-4.629, 2.673, 9.868], [-12.279, 5.32, 9.89], [-4.545, 4.506, 10.353], [-9.263, 1.83, 10.377], [-3.089, 1.73, 10.385], [-1.569, 4.438, 10.419], [-10.681, 4.366, 10.378], [-7.687, 4.426, 10.432], [-6.21, 1.745, 10.487], [-12.3, 1.845, 10.473], [-3.35, 0.262, 12.464], [-9.384, 3.296, 12.457], [-12.015, 0.174, 13.081], [-5.702, 3.26, 13.183], [-8.158, 0.583, 14.146], [-2.015, 3.006, 14.258], [-10.58, 2.998, 14.74], [-4.428, 0.572, 14.826], [-2.518, 0.433, 16.637], [-8.664, 3.144, 16.531], [-11.172, 0.411, 16.786], [-5.021, 3.16, 16.877], [-4.02, 0.467, 18.877], [-10.143, 3.089, 18.755], [-7.741, 0.451, 18.665], [-1.604, 3.119, 18.776], [-2.371, 0.466, 20.98], [-8.507, 3.1, 20.851], [-11.029, 0.433, 20.842], [-4.849, 3.127, 20.986], [-3.973, 0.492, 23.087], [-10.187, 3.067, 22.876], [-7.675, 0.454, 23.049], [-1.623, 3.125, 23.215]]}, "structure_relaxed_in_r2scan": {"lattice_angstrom": [[0.0, 5.327, 0.0], [-12.303, 0.0, 0.0], [1.922, -2.398, 38.233]], "species": ["Ba", "Ba", "Ge", "Ge", "Ge", "Ge", "Ba", "Ba", "Ba", "Si", "Si", "Si", "C", "C", "C", "C", "C", "C", "C", "C", "Si", "Si", "Si", "Si", "Si", "Si", "Si", "Si", "C", "C", "C", "C", "C", "C", "C", "C", "Si", "Si", "Si", "Si", "Si", "Si", "Si", "Si", "C", "C", "C", "C", "C", "C", "C", "C", "Si", "Si", "Si", "Si", "Si", "Si", "Si", "Si", "C", "C", "C", "C", "C", "C", "C", "C", "Si", "Si", "Si", "Si", "Si", "Si", "Si", "Si", "C", "C", "C", "C", "C", "C", "C", "C", "Si", "Si", "Si", "Si", "Si", "Si", "Si", "Si", "C", "C", "C", "C", "C", "C", "C", "C", "Si", "Si", "Si", "Si", "Si", "Si", "Si", "Si", "C", "C", "C", "C", "C", "C", "C", "C", "Si", "Si", "Si", "Si", "Si", "Si", "Si", "Si", "C", "C", "C", "C", "C", "C", "C", "C", "Si", "Si", "Si", "Si", "Si", "Si", "Si", "Si", "Ge", "Ge", "Ba", "Ba", "Ba", "Ba", "Ge", "Ge", "Ge", "Ge", "Ba", "Ba", "Ge", "Ge", "Ba", "Ba", "Ge", "Ge", "Ba", "Ba", "Ge", "Ge", "Ba", "Ba"], "cartesian_positions_angstrom": [[-0.608, 2.766, -13.389], [-7.131, 0.34, -12.959], [-10.605, 0.123, -13.218], [-4.474, 2.884, -12.989], [-6.625, 3.107, -11.353], [-0.19, 5.314, -11.394], [-9.963, 2.524, -10.456], [-3.977, 5.214, -10.424], [-1.749, 2.582, -10.101], [-7.578, 4.839, -9.794], [-6.523, 1.564, -9.65], [-12.214, 5.3, -8.971], [-1.418, 4.464, -7.944], [-7.687, 4.476, -7.914], [0.005, 1.65, -7.898], [-3.067, 1.76, -7.883], [-10.848, 4.467, -7.898], [-4.592, 4.459, -7.875], [-6.176, 1.801, -7.844], [-9.248, 1.796, -7.828], [-9.234, 3.556, -7.317], [-3.111, 3.54, -7.311], [-6.112, 3.599, -7.297], [-4.594, 0.883, -7.27], [-7.736, 0.931, -7.226], [-12.286, 3.453, -7.221], [-1.601, 0.881, -7.188], [-10.693, 0.909, -7.171], [-12.299, 3.508, -5.344], [-1.542, 0.87, -5.318], [-9.231, 3.578, -5.383], [-10.766, 0.88, -5.305], [-6.157, 3.559, -5.367], [-7.687, 0.893, -5.333], [-3.057, 3.556, -5.379], [-4.622, 0.903, -5.352], [-10.757, 4.429, -4.726], [-12.308, 1.748, -4.706], [-7.686, 4.446, -4.736], [-9.221, 1.792, -4.731], [-4.614, 4.448, -4.752], [-6.15, 1.788, -4.734], [-1.542, 4.418, -4.727], [-3.088, 1.781, -4.734], [-10.765, 4.44, -2.836], [-12.303, 1.776, -2.836], [-7.69, 4.44, -2.836], [-9.227, 1.776, -2.836], [-4.614, 4.44, -2.836], [-6.152, 1.776, -2.836], [-1.538, 4.44, -2.836], [-3.076, 1.776, -2.836], [-9.227, 5.327, -2.205], [-10.765, 2.664, -2.205], [-6.152, 5.327, -2.205], [-7.69, 2.664, -2.205], [-3.076, 5.327, -2.205], [-4.614, 2.664, -2.205], [0.0, 0.0, -2.205], [-1.538, 2.664, -2.205], [-9.227, 5.327, -0.312], [-10.765, 2.664, -0.312], [-6.152, 5.327, -0.312], [-7.69, 2.664, -0.312], [-3.076, 5.327, -0.312], [-4.614, 2.664, -0.312], [0.0, 0.0, -0.312], [-1.538, 2.664, -0.312], [-10.765, 4.44, 0.312], [-12.303, 1.776, 0.312], [-7.69, 4.44, 0.312], [-9.227, 1.776, 0.312], [-4.614, 4.44, 0.312], [-6.152, 1.776, 0.312], [-1.538, 4.44, 0.312], [-3.076, 1.776, 0.312], [-10.765, 4.44, 2.199], [-12.303, 1.776, 2.199], [-7.69, 4.44, 2.199], [-9.227, 1.776, 2.199], [-4.614, 4.44, 2.199], [-6.152, 1.776, 2.199], [-1.538, 4.44, 2.199], [-3.076, 1.776, 2.199], [-12.303, 3.552, 2.83], [-1.538, 0.888, 2.83], [-9.227, 3.552, 2.83], [-10.765, 0.888, 2.83], [-6.152, 3.552, 2.83], [-7.69, 0.888, 2.83], [-3.076, 3.552, 2.83], [-4.614, 0.888, 2.83], [-12.3, 3.547, 4.734], [-1.541, 0.89, 4.729], [-9.226, 3.559, 4.732], [-10.768, 0.889, 4.729], [-6.156, 3.548, 4.73], [-7.688, 0.891, 4.728], [-3.074, 3.559, 4.727], [-4.616, 0.888, 4.73], [-10.767, 4.446, 5.354], [-12.31, 1.768, 5.355], [-7.689, 4.446, 5.349], [-9.227, 1.78, 5.34], [-4.62, 4.436, 5.344], [-6.15, 1.774, 5.353], [-1.527, 4.44, 5.348], [-3.081, 1.785, 5.342], [-9.227, 1.782, 7.224], [-4.619, 4.43, 7.235], [-3.086, 1.785, 7.234], [-7.689, 4.445, 7.242], [-1.513, 4.437, 7.245], [-10.766, 4.456, 7.258], [-0.017, 1.767, 7.255], [-6.149, 1.774, 7.256], [-3.065, 5.325, 7.803], [-10.775, 2.664, 7.831], [-7.69, 2.669, 7.865], [-9.218, 0.019, 7.872], [-6.151, 5.32, 7.874], [-1.552, 2.663, 7.88], [-4.622, 2.665, 7.902], [-12.297, 5.332, 7.924], [-3.042, 5.335, 9.651], [-10.782, 2.666, 9.68], [-7.704, 2.667, 9.746], [-9.206, 0.033, 9.796], [-6.138, 5.304, 9.786], [-1.572, 2.662, 9.798], [-4.637, 2.667, 9.874], [-12.285, 5.335, 9.919], [-4.544, 4.503, 10.344], [-9.256, 1.84, 10.372], [-3.094, 1.728, 10.388], [-1.584, 4.439, 10.418], [-10.679, 4.375, 10.394], [-7.698, 4.423, 10.431], [-6.229, 1.718, 10.506], [-12.295, 1.879, 10.496], [-3.338, 0.271, 12.474], [-9.369, 3.238, 12.467], [-12.072, 0.152, 13.033], [-5.772, 3.29, 13.112], [-8.177, 0.51, 14.197], [-2.01, 3.012, 14.26], [-10.538, 3.054, 14.748], [-4.408, 0.54, 14.838], [-2.524, 0.447, 16.644], [-8.662, 3.101, 16.561], [-11.165, 0.414, 16.766], [-5.003, 3.158, 16.882], [-3.983, 0.47, 18.887], [-10.121, 3.093, 18.761], [-7.704, 0.444, 18.637], [-1.562, 3.122, 18.742], [-2.374, 0.487, 20.975], [-8.518, 3.095, 20.83], [-11.048, 0.437, 20.838], [-4.86, 3.133, 20.978], [-3.968, 0.487, 23.061], [-10.141, 3.072, 22.858], [-7.651, 0.438, 23.052], [-1.623, 3.132, 23.264]]}}], "notes_on_the_results": {"notes": ["the search could add or remove atoms at the chemical potentials given, as if from a reservoir, and the interface energy includes what that gained; had the two crystals been their only source, with pure elements left over, the same cells would give 2.29 J/m², or less if those elements reacted in turn"]}, "run_times": ["structure search with the learned potential PET-MAD, 4 runs (100 to 164 atoms): 434 to 954 s each on 16 vCPUs (AMD EPYC, Intel Xeon).", "r²SCAN relaxation in our DFT code, 4 runs (100 to 164 atoms): 161 to 672 s each on 16 vCPUs (AMD EPYC, Intel Xeon).", "r²SCAN single point in our DFT code (100 atoms): 224 s on 16 vCPUs (Intel Xeon).", "r²SCAN single point in our DFT code, 3 runs (129 to 164 atoms): 139 to 146 s each on 16 vCPUs (Intel Xeon)."]}